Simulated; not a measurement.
{"formula": "Cu2NbGe", "space_group": "P4/mmm", "property": "plasma frequency and Fermi velocity", "method": {"name": "r²SCAN", "program": "The DFT code and BoltzTraP2 26.3.1", "known_error": "In our tests on 28 metals, its plasma frequencies missed the measured ones by 13% in the median and were mostly too high, most of all in the magnets Fe and FeSn, at 1.7 and 2.6 times the measured."}, "notes": ["BoltzTraP2 interpolated the bands from 324 irreducible k-points. The sums over the Fermi surface are at 300 K, without spin–orbit coupling. The plasma frequency is Drude's, unscreened. All electrons are taken to have one mean free path λ, which isn't calculated. Correlations that make electrons heavier are left out."], "values": {"plasma_frequency_eV": 4.45, "rms_fermi_velocity_1e5_m_per_s": 5.31, "resistivity_times_mean_free_path_1e-16_ohm_m2": 13.8, "lowest_plasma_frequency_eV": 3.59, "highest_plasma_frequency_eV": 4.82, "resistivity_times_mean_free_path_along_best_axis_1e-16_ohm_m2": 11.6, "resistivity_times_mean_free_path_along_worst_axis_1e-16_ohm_m2": 22.2}, "structure": {"cell": {"a": 3.743, "c": 4.012}, "sites": [["Cu", "2e", 0, 0.5, 0.5], ["Nb", "1a", 0, 0, 0], ["Ge", "1c", 0.5, 0.5, 0]], "relaxed_in": "r²SCAN", "starting_structure": "a calculated one from the Alexandria database"}, "ground_state": {"method": "r²SCAN", "program": "dft", "energy_above_hull_meV_per_atom": 124, "magnetic_order": "none"}, "notes_on_the_results": {"notes": ["The plasma frequency is 4.82 eV in the ab plane and 3.59 along c, with a root mean square of 4.45. On their own k-mesh, these sums have 0.38 states per eV and atom at the Fermi level.", "The resistivity times λ is 11.6 × 10⁻¹⁶ Ω m² in the ab plane and 22.2 along c, with a harmonic mean of 13.8."]}, "run_times": {"this_property": ["r²SCAN single point with band energies, 3 runs (4 atoms, 768 k-points): from 12 s (bands at 324 k-points) to 17 s (bands at 320 k-points) on 4 vCPUs (Intel Xeon), summing to 46 s.", "BoltzTraP2, band interpolation and Boltzmann transport, 2 runs (4 atoms, 3 bands): 6 s (135 irreducible k-points) and 8 s (324 irreducible k-points) on 4 vCPUs (AMD EPYC).", "Together these used 4.0 vCPU-minutes."]}}